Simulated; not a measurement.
{"formula": "Lu2Co7", "space_group": "R-3m", "property": "orbital make-up of the electronic states", "method": {"name": "r²SCAN, with Löwdin's projections of the states", "program": "our DFT code", "known_error": "In our tests on 61 crystals, our DFT code and VASP agreed within 0.05 eV on a centre and 1 point on a share nine times in ten, but another choice of orbitals often changes a share by 10 to 60% of itself, and typically moves a centre by 0.1 eV, or by 0.3 for an early metal's d and 0.7 for a metal's p."}, "notes": ["Our DFT code projects the states on free atoms' orbitals, made orthogonal by Löwdin's method, and our own script averages over energy, so counts and shares are approximate.", "A shell's centre is the mean energy of the middle 80% of its filled states, over all its element's atoms, and its marks are the means around their 10% and 90% points. Its count includes its share of the bonds, so a formally empty shell has one too.", "Energies are from the Fermi level, and states are counted down to −12 eV, or −17 for Lu 5d. A shell may have gaps between its marks, so its centre is a mean and needn't be a level. Weight in a distant band can pull a mark far out, and the centre too.", "Densities of states are of both spins, and are converged to about 5%, except beside narrow peaks and in dips. Those at the Fermi level are averaged over about 0.1 eV, so beside a steep edge they take in its tail.", "The rest of the states lies in shells that aren't named, such as most elements' outer s, or in no orbital, as between the atoms. Most metals' empty p shells aren't projected on, so their neighbours' counts and shares take in part of that weight.", "The d shell of Lu is wide enough to take in part of the neighbours' states, so its weight in the filled states and at the Fermi level can be too high.", "r²SCAN puts Lu's filled 4f levels too high, so their centre is too shallow.", "These states are calculated without spin–orbit coupling, which would split Lu 4f.", "The remaining notes are on the crystal's structure and ground state.", "r²SCAN puts the magnetic metals Cr, Fe and Co too low in energy beside many of their compounds, so one that has been made can seem unstable, most of all where that element is among its competing phases.", "r²SCAN can give a metal moments that are too large, or that the real one lacks, and can choose the wrong order."], "caution": "The crystal's structure or ground state is in some doubt; see the notes after the results.", "structure": {"cell": {"a": 4.958, "c": 35.219}, "sites": [["Lu", "6c", 0, 0, 0.3508], ["Lu", "6c", 0, 0, 0.4478], ["Co", "3a", 0, 0, 0], ["Co", "6c", 0, 0, 0.1119], ["Co", "6c", 0, 0, 0.2221], ["Co", "9d", 0.5, 0, 0.5], ["Co", "18h", 0.1669, 0.8331, 0.7234]], "relaxed_in": "r²SCAN", "starting_structure": "a calculated one from the Materials Project"}, "values": {"filled_shells": {"Lu 5d": {"electrons_per_atom": 2.4, "centre_eV": -2.83, "lower_mark_eV": -5.3, "upper_mark_eV": -0.7}, "Lu 4f": {"electrons_per_atom": 14.0, "centre_eV": -4.55, "lower_mark_eV": -4.7, "upper_mark_eV": -4.3}, "Co 3d": {"electrons_per_atom": 7.7, "centre_eV": -2.78, "lower_mark_eV": -4.6, "upper_mark_eV": -1.1}}, "states_at_the_fermi_level_per_eV_per_atom": 0.77, "mean_states_per_eV_per_atom_in_ranges_from_the_fermi_level": {"−1.5 to 0 eV": 0.82, "−0.3 to 0 eV": 0.65, "0 to 0.3 eV": 0.93, "0 to 1.5 eV": 1.05}, "shares_at_the_fermi_level_percent": {"Co 3d": 76, "Lu 5d": 11, "the rest": 13}, "states_at_the_fermi_level_per_eV_per_atom_of_its_element": {"Lu 5d": 0.4, "Lu 4f": 0.005, "Co 3d": 0.76}}, "ground_state": {"method": "r²SCAN", "program": "our DFT code", "energy_above_hull_meV_per_atom": 14, "magnetic_order": "ferromagnetic"}, "notes_on_the_results": {"notes": ["Within 1.5 eV of the Fermi level the density of states, per eV and atom and averaged over about 0.1 eV, is highest (1.46) at the lower end of that range. Within 1.5 eV of the Fermi level it is lowest (0.56) at −0.85 eV.", "The remaining notes are on the crystal's structure and ground state.", "In its magnetic order, a distortion strains the crystal by up to 2.2% and shifts atoms by up to 0.07 Å, which is averaged out in the structure that is given.", "The search for the ground state has two passes, and its times and messages cover both. That descent is used where it ends clearly lower. The competing phases had no such descent, so a magnetic one may have a lower state too, which would raise the crystal against it.", "The filling of the orbitals can lower the symmetry, and so split sites and k-points that would be equivalent. The space group, polarity and names of k-points here are those of the structure with any slight distortion averaged out. To within 0.01 Å, the relaxed atoms themselves have the space group C2/m."]}, "run_times": {"this_property": ["Our DFT code, r²SCAN single point with density of states (18 atoms, 9×9×9 k-mesh, 16×16×16 k-mesh for the density of states, spin-polarised): 19 min on 16 vCPUs (Intel Xeon)."]}}